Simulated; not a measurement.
{"formula": "SrUCl6", "space_group": "R-3", "property": "orbital make-up of the electronic states", "method": {"name": "r²SCAN+U (U = 1 eV on uranium), with Löwdin's projections of the states", "program": "dft", "known_error": "We haven't tested it with a U on an f shell, and without a U another choice of orbitals often changes a share by 10 to 60% of itself, and typically moves a centre by 0.1 eV, or by 0.3 for an early metal's d and 0.7 for a metal's p."}, "notes": ["The DFT code projects the states on free atoms' orbitals, made orthogonal by Löwdin's method, and our own script averages over energy, so counts and shares are approximate.", "A shell's centre is the mean energy of the middle 80% of its filled states, over all its element's atoms, and its marks are the means around their 10% and 90% points. Its count includes its share of the bonds, so a formally empty shell has one too.", "Energies are from the valence-band top, and states are counted down to −12 eV, or −17 for U 6d and Cl 3p. A shell may have gaps between its marks, so its centre is a mean and needn't be a level. Weight in a distant band can pull a mark far out, and the centre too.", "The U lowers the filled states of the shell that it acts on and raises the empty ones, so these figures depend on its size.", "In reality the 5f states of U are much changed by spin–orbit coupling and by correlation, which are left out, so their figures are only a rough guide.", "The shares of the highest filled and the lowest empty state are means over any states that are degenerate with them. Those within 0.3 eV can differ, since a flatter band nearby can outweigh that state.", "The rest of the states lies in shells that aren't named, such as most elements' outer s, or in no orbital, as between the atoms. Most metals' empty p shells aren't projected on, so their neighbours' counts and shares take in part of that weight.", "The empty d shell of Sr is projected on for the shares, and not for the counts.", "The d shells of Sr and U are wide enough to take in part of the neighbours' states, so their weight in the filled states can be too high.", "The remaining notes are on the crystal's structure and ground state.", "The ground state's moments on uranium are the spins alone, without the orbital moments that spin–orbit coupling brings. The real moments on uranium, and their order, may be quite different, or they may vanish.", "In our tests on UO₂, CeO₂ and CeF₃, the gap in r²SCAN+U was about 1 to 3 eV too narrow (against the measured gaps in Chen and Kaltsoyannis, J. Phys. Chem. C 126, 11426, 2022; Lukens et al., Chemical Science, 2023; and Itoh et al., Journal of Luminescence, 2009).", "With spin–orbit coupling a gap in r²SCAN+U is usually too narrow, so it needn't be nearer the real one than the gap without.", "r²SCAN+U can choose the wrong magnetic order, or give one to a crystal that really has none."], "caution": "The crystal's structure or ground state is in some doubt; see the notes after the results.", "structure": {"cell": {"a": 6.745, "c": 19.366}, "sites": [["Sr", "3a", 0, 0, 0], ["U", "3b", 0, 0, 0.5], ["Cl", "18f", -0.0143, 0.3097, 0.5799]], "relaxed_in": "r²SCAN+U (U = 1 eV on uranium)", "starting_structure": "a calculated one from the Alexandria database"}, "values": {"filled_shells": {"U 6d": {"electrons_per_atom": 2.1, "centre_eV": null, "lower_mark_eV": null, "upper_mark_eV": -2.4}, "U 5f": {"electrons_per_atom": 2.7, "centre_eV": -0.74, "lower_mark_eV": -2.4, "upper_mark_eV": 0.0}, "Cl 3p": {"electrons_per_atom": 5.5, "centre_eV": -2.31, "lower_mark_eV": -3.5, "upper_mark_eV": -1.5}}, "shares_within_0.3_eV_of_the_valence_band_top_percent": {"U 5f": 85, "Cl 3p": 13, "the rest": 1}, "shares_within_0.3_eV_of_the_conduction_band_bottom_percent": {"U 5f": 87, "Cl 3p": 11, "Sr 4d": 1, "the rest": 2}, "shares_of_the_highest_filled_state_percent": {"U 5f": 82, "Cl 3p": 17, "the rest": 1}, "shares_of_the_lowest_empty_state_percent": {"U 5f": 87, "Cl 3p": 10, "Sr 4d": 1, "the rest": 2}, "other_spins_edge_below_the_valence_band_top_eV": 1.39, "other_spins_edge_above_the_conduction_band_bottom_eV": 0.91, "top_and_bottom_have_opposite_spins": false}, "ground_state": {"method": "r²SCAN+U", "program": "dft", "energy_above_hull_meV_per_atom": 23, "magnetic_order": "ferromagnetic", "kind_of_order_is_decided_in_this_method": false}, "notes_on_the_results": {"notes": ["Part of U 6d lies far down, among the s bands, which pull its lower mark down to −14.6 eV, and can pull its centre too, which comes out at −5.19 eV, so neither is given as a value.", "The remaining notes are on the crystal's structure and ground state.", "The magnetic order is undecided, since the lowest states are too close to rank with confidence.", "The electrons with a U may settle in several states, and this is the lowest that a search found in this cell."]}, "run_times": {"this_property": ["r²SCAN+U single point with density of states, 2 runs (8 atoms, 5×5×5 k-mesh, 10×10×10 k-mesh for the density of states, spin-polarised): 17 to 19 s each on 16 vCPUs (AMD EPYC).", "Of these, the runs added for the analysis of the shells (methods run: r²SCAN+U) used 5.1 vCPU-minutes.", "Of these, the runs added for the analysis of the band edges (methods run: r²SCAN+U) used 4.5 vCPU-minutes.", "A calculation may also rest on runs that weren't added for it."]}}